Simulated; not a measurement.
{"formula": "Er6IrI10", "space_group": "P-1", "property": "orbital make-up of the electronic states", "method": {"name": "r²SCAN+rVV10, with Löwdin's projections of the states", "program": "our DFT code", "known_error": "In our tests on 61 crystals, our DFT code and VASP agreed within 0.05 eV on a centre and 1 point on a share nine times in ten, but another choice of orbitals often changes a share by 10 to 60% of itself, and typically moves a centre by 0.1 eV, or by 0.3 for an early metal's d and 0.7 for a metal's p."}, "notes": ["Our DFT code projects the states on free atoms' orbitals, made orthogonal by Löwdin's method, and our own script averages over energy, so counts and shares are approximate.", "A shell's centre is the mean energy of the middle 80% of its filled states, over all its element's atoms, and its marks are the means around their 10% and 90% points. Its count includes its share of the bonds, so a formally empty shell has one too.", "Energies are from the valence-band top, and states are counted down to −12 eV, or −17 for Er 5d and I 5p. A shell may have gaps between its marks, so its centre is a mean and needn't be a level. Weight in a distant band can pull a mark far out, and the centre too.", "The shares of the highest filled and the lowest empty state are means over any states that are degenerate with them. Those within 0.3 eV can differ, since a flatter band nearby can outweigh that state.", "The rest of the states lies in shells that aren't named, such as most elements' outer s, or in no orbital, as between the atoms. Most metals' empty p shells aren't projected on, so their neighbours' counts and shares take in part of that weight.", "The d shell of Er is wide enough to take in part of the neighbours' states, so its weight in the filled states can be too high.", "These states are calculated without spin–orbit coupling, which would split I 5p and Ir 5d.", "The remaining notes are on the crystal's structure and ground state.", "Er is calculated as trivalent, with its 4f electrons held in the core, so their moment and levels are left out. Its PAW file is pslibrary's, regenerated with an added f projector that was set by agreement with VASP.", "The ground state's values with spin–orbit coupling are our DFT code's without it, plus the changes that VASP finds in r²SCAN, since our DFT code can't add it with our PAW files that hold 4f electrons in the core.", "r²SCAN+rVV10 can choose the wrong magnetic order, or give one to a crystal that really has none."], "caution": "The crystal's structure or ground state is in some doubt; see the notes after the results.", "values": {"filled_shells": {"Er 5d": {"electrons_per_atom": 2.0, "centre_eV": null, "lower_mark_eV": null, "upper_mark_eV": -0.2}, "Ir 5d": {"electrons_per_atom": 7.8, "centre_eV": -3.05, "lower_mark_eV": -3.7, "upper_mark_eV": -2.8}, "I 5p": {"electrons_per_atom": 5.3, "centre_eV": -4.17, "lower_mark_eV": -5.5, "upper_mark_eV": -3.0}}, "shares_within_0.3_eV_of_the_valence_band_top_percent": {"Er 5d": 67, "I 5p": 11, "the rest": 21}, "shares_within_0.3_eV_of_the_conduction_band_bottom_percent": {"Er 5d": 68, "I 5p": 12, "the rest": 20}, "shares_of_the_highest_filled_state_percent": {"Er 5d": 67, "I 5p": 12, "the rest": 20}, "shares_of_the_lowest_empty_state_percent": {"Er 5d": 68, "I 5p": 11, "the rest": 21}, "other_spins_edge_below_the_valence_band_top_eV": 0.09, "other_spins_edge_above_the_conduction_band_bottom_eV": 0.76, "top_and_bottom_have_opposite_spins": false}, "structure": {"cell": {"a": 7.543, "b": 9.436, "c": 9.523, "alpha": 107.67, "beta": 97.14, "gamma": 105.06}, "sites": [["Er", "2i", 0.0295, 0.7185, 0.9169], ["Er", "2i", 0.1139, 0.0403, 0.7551], ["Er", "2i", 0.3552, 0.1274, 0.168], ["Ir", "1a", 0, 0, 0], ["I", "2i", 0.0876, 0.3742, 0.8169], ["I", "2i", 0.211, 0.7333, 0.6446], ["I", "2i", 0.2691, 0.0918, 0.4682], ["I", "2i", 0.3597, 0.46, 0.2767], ["I", "2i", 0.451, 0.8106, 0.093]], "relaxed_in": "r²SCAN+rVV10", "starting_structure": "a calculated one from the Materials Project"}, "ground_state": {"method": "r²SCAN+rVV10", "program": "our DFT code", "energy_above_hull_meV_per_atom": 0, "magnetic_order_without_4f_moments": "ferromagnetic", "kind_of_order_is_decided_in_this_method": false}, "notes_on_the_results": {"notes": ["Part of Er 5d lies far down, among the s bands, which pull its lower mark down to −9.0 eV, and can pull its centre too, which comes out at −3.25 eV, so neither is given as a value.", "The remaining notes are on the crystal's structure and ground state.", "The magnetic order is undecided, since no order with opposed spins was tried.", "The ground state's band edges weren't searched for again with spin–orbit coupling, so its gap with that may be too wide.", "In r²SCAN+rVV10, a gap as narrow as this crystal's is often half the real one, or less."]}, "run_times": {"this_property": ["Our DFT code, r²SCAN+rVV10 single point with density of states (17 atoms, 4×4×4 k-mesh, 392-point k-mesh for the density of states, spin-polarised): 4.6 min on 16 vCPUs (AMD EPYC)."]}}